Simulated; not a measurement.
{"material": "amorphous La₀.₇Ti₀.₃O₁N₀.₄₃ on GaN", "family": "amorphous insulators on GaN and silicon carbide", "design": {"channel": "GaN", "host": "La", "guest": "Ti", "share": 0.3, "nitrogen": 0.3}, "what": "band alignment of amorphous La₀.₇Ti₀.₃O₁N₀.₄₃ on GaN(0001)", "method": "The line-up is the mean of 10 stacks in r²SCAN, and the insulator's edges are the median of 6 vibrating cells in dielectric-dependent PBE0. All were quenched with the learned potential PET-MAD. The channel's edges are HSE06's, with spin–orbit coupling. The code is our DFT code, but for the channel's lattice and spin–orbit shift and the permittivity, which are VASP's. The interfaces are abrupt, with no interlayer. A stack has a gap if r²SCAN gives it over 0.3 eV at its one k-point. The others are averaged in, and the barriers are unsound if they are the majority. The optical permittivity is from r²SCAN in VASP.", "check_against_measurements": {"summary": "Barriers for holes were compared with 18 photoemission values from three groups, mostly of simple oxides on GaN. A change of insulator within one group's values was 0.63 eV off, against 1.03 eV for predicting no change, but among the metal oxides alone it was hardly better than predicting no change. Barriers for electrons failed the same check (1.6 eV off, no better than no change), and oxynitrides, the interface's own dipole and the other properties are unchecked.", "properties": {"barrier for holes": {"bar": "missed, with an error in a change of 0.63 eV, where 0.5 was allowed and predicting no change gives 1.03", "least_change_taken_as_resolved": "0.65 eV"}}, "failed": {"barrier for electrons": "an error in a change of 1.63 eV, against a bar of 0.50 and 1.60 for predicting no change"}}, "known_limit": "Against 12 measured cases on GaN and SiC, ten of this method's conduction edges were within about 0.8 eV, as often high as low. MgO's was about 3 eV too low, and that of an oxide of Al and Ti 1.5 eV too high. So a change in the barrier for electrons between insulators was no better than predicting none.", "caveats": ["By our own rule, a cell is partly crystallised if its cations' strongest Bragg peak is over half a perfect crystal's. Glassy ones have 0.15 to 0.4 of it, and some lie between.", "The hybrid's gaps of these glasses can miss those of real films by about 2 eV either way. Silica's is 9.9 eV against a measured 8.9 (Afanas'ev and Stesmans, 2000), and MgO's barriers on GaN are 2.3 eV for holes and 0.1 for electrons, against a measured 1.2 and 2.8 (Supardan and colleagues, 2019)."], "against_photoemission": "This very pair wasn't compared. In the check's La₂O₃ on GaN, the barrier for holes is 0.97 eV below one group's measured value. Nitrogen moves the valence edge, and this design may miss by another amount.", "percent_of_stacks_with_a_gap": 100.0, "channel_gap_ev": 3.154, "values": {"electron_barrier_ev": 1.162, "hole_barrier_ev": -0.713, "insulator_gap_ev": 3.603, "density_g_cm3": 5.39, "optical_permittivity": 4.971}, "standard_errors_of_sampling": {"electron_barrier_ev": 0.176, "hole_barrier_ev": 0.192, "insulator_gap_ev": 0.144, "density_g_cm3": 0.028, "optical_permittivity": 0.04}, "partly_crystallised_but_counted_with_the_rest": {"stacks": "0 of 10", "cells_of_the_glass": "0 of 6"}, "definitions": "The barrier for holes is the channel's valence edge less the insulator's, and that for electrons is the insulator's conduction edge less the channel's. By our own rule, the glass's valence edge passes over one filled level for every 20 anions, which in oxides usually puts it 0.2 to 0.7 eV under the highest, and with nitrogen can put it further. Its conduction edge passes over up to as many empty levels that are spread over fewer than ten atoms.", "run_times": ["r²SCAN and HSE06 on the channel's crystal in our DFT code (4 atoms): 11 s on 16 vCPUs (Intel Xeon).", "melt, quench and vibrations of the glass with PET-MAD, 6 runs (97 atoms): 1,618 to 2,582 s each on 4 vCPUs (AMD EPYC).", "r²SCAN relaxation of the glass in our DFT code, 6 runs (97 atoms): 433 to 887 s each on 16 vCPUs (AMD EPYC, Intel Xeon).", "levels of the glass in our DFT code, once with HSE06 and twice with dielectric-dependent PBE0, 6 runs (97 atoms): 292 to 486 s each on 16 vCPUs (AMD EPYC, Intel Xeon).", "melt and quench of the insulator on the channel with PET-MAD, 10 runs (273 atoms): 710 to 1,673 s each on 16 vCPUs (AMD EPYC, Intel Xeon).", "r²SCAN relaxation of the stack in our DFT code, 10 runs (363 atoms): 516 to 1,423 s each on 16 vCPUs (AMD EPYC, Intel Xeon)."]}